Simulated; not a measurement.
{"formula": "YSeS", "space_group": "Immm", "property": "refractive index and optical absorption", "method": {"name": "r²SCAN by independent particles, moved to HSE06's gap, without excitons, local fields, phonons or spin–orbit coupling", "program": "dft", "known_error": "In our tests on 54 crystals with direct gaps over 1.2 eV, it missed the refractive index measured below the gap by 3% on average, while Abbe numbers were about a quarter too high, and absorption near the edge was often only half the measured."}, "notes": ["Local fields, which are strong in a molecule or a molecular ion, would lower the index most along its bonds, and can halve the birefringence.", "The onsets share the error of HSE06's gap. In our tests on 150 semiconductors to which it gave 1 to 4 eV, HSE06 missed the measured gap by 0.3 eV on average, and was up to about 1 eV too narrow in ionic ones.", "Coordinates of k are in the reciprocal axes of the conventional cell."], "caution": "Some of these results are doubtful; see the notes after them.", "structure": {"cell": {"a": 4.036, "b": 5.431, "c": 13.13}, "sites": [["Y", "4i", 0, 0, 0.3449], ["Se", "4g", 0, 0.2801, 0], ["S", "4j", 0.5, 0, 0.2116]], "relaxed_in": "r²SCAN", "starting_structure": "a calculated one from the Alexandria database"}, "values": {"refractive_index_at_long_wavelengths": 2.64, "electronic_permittivity": 6.97, "refractive_index_at_589_nm": 2.83, "refractive_index_at_589_nm_by_polarisation": {"along a": 2.7, "along b": 3.15, "along c": 2.62}, "birefringence_at_long_wavelengths": 0.404, "birefringence_at_589_nm": 0.533, "abbe_number": null, "onset_of_direct_absorption_at_1_per_μm_eV": 1.98, "onset_above_band_gap_eV": 0.73, "onset_of_direct_absorption_at_10_per_μm_eV": 3.39, "direct_absorption_at_589_nm_per_μm": 1.2, "efficiency_of_an_ideal_solar_cell_0.5_μm_thick_by_direct_absorption_percent": 12.7}, "ground_state": {"method": "r²SCAN", "program": "dft", "energy_above_hull_meV_per_atom": 16, "magnetic_order": "none"}, "notes_on_the_results": {"notes": ["Every transition is moved up by 0.58 eV, which makes the least direct gap 1.64 eV, as in HSE06. The band gap in HSE06 is 1.25 eV, and without phonons nothing is absorbed between the two.", "The transition across r²SCAN's least direct gap, at a point near k = (0, 0.5, 0), is weak: its Kane energy 2|p|²/m is 0.08 eV, as a mean over polarisations (0.09 along a, 0.00 along b and 0.16 along c). That is summed over the 2 transitions within about 0.03 eV of the lowest. The first transition at that point whose mean Kane energy is 1 eV or more lies 1.45 eV higher.", "Direct absorption that is under 1 per μm, but can still matter in a thick piece, begins at the least direct gap of 1.64 eV.", "Some polarisation reaches 1 per μm at 1.91 eV, and at 2.99 eV all of them do, a spread of 1.09 eV. By axis, it is first reached at 2.31 eV along a, 1.91 eV along b and 2.99 eV along c. In between, the strongest absorption falls back to 0.77 per μm, at 2.56 eV.", "Up to 9 eV, the mean ε₂, smoothed, has a peak of 12 at 5.0 eV.", "Light of 589 nm lies above the direct gap, so the index there is the real part of a complex one, which we haven't tested and which can change fast with the wavelength. The mean index rises by 0.1937 from 656 to 486 nm, for an Abbe number of 9.5, which doesn't count, since the crystal absorbs at or near those wavelengths.", "Sunlight (AM1.5G) offers 37.5 mA/cm² above the band gap of 1.25 eV, of which a film 500 nm thick on a mirror, with no reflection at its front, absorbs 14.9 by direct transitions. With only the radiative loss of a perfect absorber with that gap, a film's efficiency would be 12.7%. With so indirect a gap a real film also absorbs with a phonon's help, as silicon does, and could be far more efficient.", "The remaining notes are on the crystal's structure and ground state.", "An estimate puts this formula's other structure higher. It rests on a stored DFT result in the DFT code's r²SCAN+rVV10, shifted by a fit to the scale of the DFT code's r²SCAN. Only the shift depends on a structure that a learned potential relaxed.", "At its size, the gap in r²SCAN is typically 20 to 40% too narrow, by our tests, and can be under half the real one."]}, "run_times": {"this_property": ["HSE06 single point with band energies (6 atoms, 135 k-points, bands at 7 k-points): 24 s on 16 vCPUs (AMD EPYC).", "r²SCAN single point with independent-particle optics, 2 runs (6 atoms, 240 k-points): 11 s (1 k-point for the optics, 20 empty bands) and 3.9 min (38 empty bands) on 4 vCPUs (AMD EPYC).", "Together these used 23 vCPU-minutes."]}}